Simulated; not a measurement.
{"material": "amorphous SiO₂/largely crystalline HfO₂ with an oxide layer of 75% Al and 25% P", "family": "dipole layers between amorphous silica and largely crystalline hafnia", "design": {"dopant": "Al", "codopant": "P", "share": 25}, "added_cations_1e14_per_cm2": {"Al": 5.44, "P": 1.81}, "method": "Learned potentials made this structure. NEP89 quenched the two films, and PET-MAD relaxed them, and then, with every mass set to 25 u, melted the middle of the stack at 5000 K, held it at 3200 K for 4.5 ps, cooled it to 1400 K in 9 ps and then to 100 K, and relaxed it. r²SCAN at 500 eV (PAW, Γ point, dipole correction) then relaxed it for up to 12 steps, towards 0.12 eV/Å. Atoms tagged 0 stayed where the potentials put them, and those tagged 2 moved as one body. The undoped stacks' and crystalline oxides' values were calculated beforehand in the DFT code, with the same PAW files. A threshold shift is the vacuum step of a blank, which is the same stack with a layer of HfO₂, less this stack's. In trials with P alone, no chain of bonds joined the silica to the hafnia in 3 of 16 cells. The shift of such a cell is that of two separate faces with the oxide between them, and not of a bonded gate stack.", "check_against_measurements": "This method missed its check: for six elements, differences between mean shifts were 0.32 V off, where 0.25 was allowed and predicting no change gives 0.44. That supports a large change's direction, and not its size. The other quantities are unchecked. Measured with Al alone, in other stacks: +40 mV for each 10¹⁴/cm² (Suarez-Segovia et al., IEEE Electron Device Letters), and +0.12 V for 0.56 nm of its oxide (Zheng et al., IEEE Transactions on Electron Devices, 2022). No measured shift was compared for P.", "limits": "There is no silicon channel, gate metal or fixed charge, and the layer was put at the interface by hand. The potentials have no explicit long-range electrostatics. PET-MAD's energies favour large dipoles more than r²SCAN's do, so it probably exaggerates differences between layers. The slab's free faces can set its gap. The melt's height is fixed by an assumed volume for each oxide, which the added thickness mostly repeats.", "note": "This is one small glass. Its step scatters from glass to glass by 0.6 to 1.2 V, depending on the layer, so only the mean of many is a prediction. A state's shares are as the DFT code divides it among the atoms, and another division would give other shares.", "zero_of_the_shifts": "The blank only adds HfO₂ to HfO₂, which should shift nothing, yet its vacuum step lies 0.26 ± 0.05 V from that of the stack with no layer, for an unknown cause. So the zero of these shifts is unsure by about that much, and those from the blank were mostly more negative than the measured ones.", "threshold_shift_of_all_cells_V": {"mean": 0.041, "standard_error": 0.094, "cells": 127, "mean_from_the_stack_with_no_layer": 0.302}, "r2SCAN": {"vacuum_step_hafnia_less_silica_eV": -2.272, "slab_gap_eV": 3.724, "highest_filled_state_shares": {"Si": 0.02, "O": 0.96, "Hf": 0.0, "Al": 0.02, "P": 0.0}, "lowest_empty_state_shares": {"Si": 0.0, "O": 0.41, "Hf": 0.59, "Al": 0.0, "P": 0.0}, "threshold_shift_V": 0.13, "largest_force_left_eV_per_angstrom": 0.11, "dopants": {"Al": {"effective_coordination_number": 4.0, "oxygen_bond_angstrom": 1.79, "share_of_its_oxygens_on_Si": 0.22, "share_of_its_oxygens_on_Hf": 0.7}, "P": {"effective_coordination_number": 4.0, "oxygen_bond_angstrom": 1.539, "share_of_its_oxygens_on_Si": 0.12, "share_of_its_oxygens_on_Hf": 0.5}}, "Si_O_Si_bridges": 44, "oxygens_on_one_Si": 8, "O_O_bonds": 0}, "structure_from_the_learned_potentials": {"cell_angstrom": [10.5, 10.5, 29.0], "elements": "Si Si O O O Si O Si Si O O Si O O Si O O O O O O Si O O Si Si Si Si O O O Si O O O O Si O Si O O O O O Si O O O Si O O Si O Si O O Si O O O Si O Si O O O O O Si O Si O Hf O Hf O O O O O O O O O Hf Hf Hf Hf O O O O O O O Hf Hf Hf O O O O O Hf Hf O O O O Hf O Hf O O O Hf O Hf Hf O Hf O O Hf O O O O Hf Hf Hf O Hf O O O O O Hf O Hf O O O Al O P O Al O Al P O O O O O Al Al O O O Al O O O", "tags": "1101001110111000010010110100001001100010000000110111110001011111001110111111111111212121212221121122212222212222121221221212122121211121211112221111111111111111111111", "positions_angstrom": [[10.348, 4.405, 12.361], [5.752, 7.498, 9.524], [6.332, 1.3, 5.189], [7.019, 1.356, 15.369], [5.314, 8.679, 8.396], [4.929, 1.329, 6.043], [6.72, 0.876, 12.567], [8.334, 3.236, 10.445], [1.798, 9.301, 12.786], [9.841, 3.925, 6.916], [6.837, 2.777, 10.85], [9.92, 9.845, 14.686], [0.869, 3.38, 11.623], [1.359, 10.039, 5.436], [8.41, 9.022, 7.383], [3.289, 8.158, 5.616], [5.456, 6.79, 6.412], [8.898, 4.27, 11.596], [3.045, 9.826, 7.629], [9.927, 9.384, 6.954], [4.465, 6.611, 10.032], [8.284, 3.799, 7.378], [1.876, 1.369, 10.408], [2.678, 8.607, 13.908], [10.483, 0.13, 6.081], [0.728, 6.946, 10.951], [7.74, 1.018, 5.963], [6.879, 6.454, 7.107], [4.402, 2.863, 6.123], [0.426, 1.409, 6.951], [0.486, 10.006, 13.439], [3.821, 6.833, 6.395], [3.861, 0.31, 5.352], [10.351, 4.045, 13.936], [1.524, 3.719, 16.104], [8.003, 7.577, 6.778], [0.567, 2.962, 7.342], [3.082, 6.84, 7.873], [0.572, 2.337, 10.423], [7.867, 2.301, 6.95], [8.279, 9.181, 8.975], [9.19, 0.723, 5.21], [6.716, 6.516, 8.726], [3.444, 5.372, 5.768], [4.472, 10.071, 8.402], [1.948, 3.514, 6.768], [8.424, 9.859, 14.067], [4.127, 10.496, 9.912], [2.856, 9.693, 5.998], [0.377, 5.914, 12.152], [9.443, 1.996, 10.527], [3.288, 5.895, 9.129], [6.829, 7.905, 10.664], [0.08, 4.204, 15.539], [8.104, 3.951, 8.97], [0.556, 2.949, 8.96], [3.469, 4.04, 6.718], [1.423, 8.268, 11.569], [7.447, 10.14, 6.745], [6.228, 8.902, 13.072], [7.434, 9.921, 12.81], [2.824, 10.425, 12.23], [5.937, 2.176, 12.05], [4.398, 1.925, 11.579], [3.98, 4.497, 8.223], [5.157, 0.792, 7.576], [1.848, 6.106, 9.974], [8.453, 9.552, 11.574], [3.298, 0.843, 11.024], [7.414, 4.981, 6.682], [8.387, 8.443, 10.412], [9.731, 7.452, 10.374], [7.412, 6.094, 19.653], [0.425, 4.739, 18.225], [7.597, 0.881, 19.751], [4.57, 0.296, 15.2], [9.348, 2.418, 20.198], [4.027, 4.714, 17.707], [0.9, 7.354, 17.996], [7.761, 9.549, 18.7], [2.343, 0.166, 19.977], [8.242, 1.725, 17.969], [2.386, 9.434, 23.802], [3.673, 2.44, 19.054], [2.384, 2.75, 22.277], [3.931, 6.197, 16.206], [5.884, 7.999, 22.282], [8.046, 5.886, 16.292], [4.134, 6.595, 21.796], [5.864, 7.639, 20.129], [9.386, 9.43, 23.807], [7.634, 9.117, 21.99], [2.384, 1.374, 23.749], [9.444, 7.635, 20.067], [4.79, 7.783, 15.249], [4.136, 0.084, 23.374], [0.539, 6.222, 19.62], [9.319, 3.518, 18.52], [2.385, 6.624, 23.752], [0.635, 9.117, 21.987], [0.638, 6.596, 21.796], [7.454, 4.436, 18.012], [0.634, 3.867, 21.984], [5.885, 2.75, 22.277], [7.636, 0.083, 23.375], [2.382, 4.182, 23.803], [7.633, 6.597, 21.796], [9.323, 10.392, 20.376], [4.134, 1.346, 21.793], [7.635, 5.334, 23.376], [0.637, 1.345, 21.791], [9.385, 2.75, 22.276], [0.752, 2.276, 18.428], [5.886, 4.178, 23.806], [0.362, 9.796, 18.494], [4.134, 5.334, 23.378], [7.636, 1.346, 21.792], [5.83, 8.925, 18.469], [0.636, 5.333, 23.375], [9.385, 6.62, 23.75], [0.478, 0.889, 19.788], [4.135, 3.868, 21.989], [7.338, 7.038, 17.901], [9.385, 8.0, 22.281], [2.408, 7.7, 20.12], [4.138, 9.12, 21.986], [9.385, 1.37, 23.745], [2.351, 5.062, 19.72], [2.386, 8.0, 22.28], [2.275, 9.006, 18.5], [0.636, 0.084, 23.373], [5.651, 5.07, 19.777], [4.007, 6.238, 19.696], [4.035, 9.973, 18.351], [5.884, 9.428, 23.811], [7.474, 7.213, 15.116], [9.386, 4.18, 23.804], [6.238, 2.521, 20.049], [5.519, 3.382, 18.439], [10.022, 5.726, 15.928], [2.153, 3.681, 18.028], [5.886, 1.368, 23.744], [7.636, 3.868, 21.987], [5.882, 6.619, 23.752], [3.642, 9.205, 15.206], [4.669, 4.737, 14.986], [5.78, 0.75, 16.065], [9.196, 5.14, 19.858], [9.362, 9.099, 19.145], [5.85, 3.354, 13.227], [8.602, 1.634, 16.2], [5.927, 4.628, 14.099], [10.25, 8.478, 15.471], [2.394, 8.887, 16.472], [5.992, 5.905, 13.259], [9.393, 3.289, 16.301], [9.879, 0.615, 15.688], [6.144, 7.527, 14.066], [1.01, 7.565, 16.191], [2.142, 6.318, 15.72], [6.229, 9.967, 16.756], [7.125, 4.503, 15.058], [4.051, 0.754, 19.732], [5.744, 0.012, 19.88], [5.368, 1.879, 17.055], [4.203, 7.36, 18.014]]}, "structure_after_r2SCAN": {"cell_angstrom": [10.5, 10.5, 29.0], "elements": "Si Si O O O Si O Si Si O O Si O O Si O O O O O O Si O O Si Si Si Si O O O Si O O O O Si O Si O O O O O Si O O O Si O O Si O Si O O Si O O O Si O Si O O O O O Si O Si O Hf O Hf O O O O O O O O O Hf Hf Hf Hf O O O O O O O Hf Hf Hf O O O O O Hf Hf O O O O Hf O Hf O O O Hf O Hf Hf O Hf O O Hf O O O O Hf Hf Hf O Hf O O O O O Hf O Hf O O O Al O P O Al O Al P O O O O O Al Al O O O Al O O O", "tags": "1101001110111000010010110100001001100010000000110111110001011111001110111111111111212121212221121122212222212222121221221212122121211121211112221111111111111111111111", "positions_angstrom": [[10.322, 4.325, 12.344], [5.733, 7.49, 9.514], [6.332, 1.3, 5.189], [6.972, 1.027, 15.382], [5.314, 8.679, 8.396], [4.929, 1.329, 6.043], [6.707, 0.676, 12.536], [8.326, 3.161, 10.413], [1.817, 9.143, 12.745], [9.841, 3.925, 6.916], [6.85, 2.624, 10.813], [9.949, 9.606, 14.679], [0.858, 3.317, 11.612], [1.359, 10.039, 5.436], [8.41, 9.022, 7.383], [3.289, 8.158, 5.616], [5.456, 6.79, 6.412], [8.869, 4.178, 11.592], [3.045, 9.826, 7.629], [9.927, 9.384, 6.954], [4.454, 6.595, 10.021], [8.284, 3.799, 7.378], [1.87, 1.315, 10.412], [2.705, 8.386, 13.82], [10.483, 0.13, 6.081], [0.705, 6.848, 10.902], [7.74, 1.018, 5.963], [6.879, 6.454, 7.107], [4.402, 2.863, 6.123], [0.426, 1.409, 6.951], [0.509, 9.805, 13.444], [3.821, 6.833, 6.395], [3.861, 0.31, 5.352], [10.299, 3.908, 13.914], [1.468, 3.394, 16.078], [8.003, 7.577, 6.778], [0.567, 2.962, 7.342], [3.082, 6.84, 7.873], [0.571, 2.287, 10.399], [7.867, 2.301, 6.95], [8.279, 9.181, 8.975], [9.19, 0.723, 5.21], [6.716, 6.516, 8.726], [3.444, 5.372, 5.768], [4.472, 10.071, 8.402], [1.948, 3.514, 6.768], [8.448, 9.671, 14.071], [4.118, 10.448, 9.916], [2.856, 9.693, 5.998], [0.344, 5.837, 12.128], [9.446, 1.932, 10.484], [3.287, 5.871, 9.114], [6.813, 7.889, 10.654], [0.043, 3.941, 15.523], [8.104, 3.951, 8.97], [0.556, 2.949, 8.96], [3.469, 4.04, 6.718], [1.416, 8.169, 11.496], [7.447, 10.14, 6.745], [6.275, 8.689, 13.136], [7.448, 9.736, 12.817], [2.802, 10.313, 12.216], [5.959, 1.994, 12.005], [4.396, 1.817, 11.595], [3.98, 4.497, 8.223], [5.157, 0.792, 7.576], [1.831, 6.015, 9.939], [8.492, 9.419, 11.593], [3.276, 0.761, 11.032], [7.414, 4.981, 6.682], [8.385, 8.373, 10.378], [9.712, 7.358, 10.315], [7.372, 5.654, 19.647], [0.403, 4.355, 18.203], [7.587, 0.472, 19.716], [4.536, -0.038, 15.209], [9.319, 1.989, 20.171], [4.004, 4.342, 17.669], [0.905, 6.957, 17.964], [7.748, 9.144, 18.677], [2.319, -0.246, 19.949], [8.232, 1.352, 17.933], [2.365, 8.961, 23.779], [3.645, 2.052, 19.087], [2.362, 2.277, 22.254], [3.865, 5.871, 16.166], [5.862, 7.526, 22.259], [8.007, 5.574, 16.3], [4.113, 6.123, 21.773], [5.832, 7.209, 20.115], [9.364, 8.957, 23.784], [7.612, 8.645, 21.967], [2.362, 0.901, 23.726], [9.425, 7.216, 20.041], [4.764, 7.456, 15.239], [4.115, -0.388, 23.351], [0.525, 5.819, 19.59], [9.302, 3.134, 18.507], [2.363, 6.152, 23.729], [0.613, 8.644, 21.964], [0.616, 6.124, 21.772], [7.414, 4.051, 18.046], [0.613, 3.395, 21.961], [5.863, 2.278, 22.254], [7.614, -0.39, 23.352], [2.361, 3.71, 23.78], [7.611, 6.125, 21.773], [9.305, 9.969, 20.359], [4.112, 0.874, 21.77], [7.613, 4.861, 23.352], [0.615, 0.873, 21.768], [9.363, 2.277, 22.253], [0.741, 1.9, 18.432], [5.864, 3.706, 23.783], [0.338, 9.378, 18.475], [4.113, 4.861, 23.354], [7.614, 0.873, 21.769], [5.815, 8.523, 18.451], [0.614, 4.86, 23.351], [9.364, 6.148, 23.726], [0.455, 0.469, 19.747], [4.113, 3.395, 21.966], [7.264, 6.649, 17.916], [9.363, 7.527, 22.258], [2.382, 7.273, 20.103], [4.116, 8.647, 21.962], [9.363, 0.897, 23.722], [2.327, 4.645, 19.696], [2.364, 7.528, 22.256], [2.266, 8.599, 18.478], [0.614, -0.388, 23.35], [5.602, 4.64, 19.806], [3.979, 5.826, 19.663], [4.023, 9.572, 18.349], [5.862, 8.955, 23.788], [7.489, 6.946, 15.16], [9.364, 3.708, 23.781], [6.218, 2.093, 20.037], [5.479, 2.994, 18.455], [10.006, 5.459, 15.975], [2.128, 3.294, 17.995], [5.864, 0.895, 23.721], [7.614, 3.395, 21.964], [5.86, 6.146, 23.729], [3.616, 8.878, 15.181], [4.573, 4.463, 14.882], [5.748, 0.387, 16.074], [9.177, 4.726, 19.852], [9.341, 8.686, 19.132], [5.905, 3.143, 13.201], [8.574, 1.325, 16.163], [5.885, 4.394, 14.085], [10.266, 8.217, 15.43], [2.385, 8.507, 16.449], [6.015, 5.683, 13.277], [9.336, 3.012, 16.26], [9.914, 0.366, 15.694], [6.169, 7.294, 14.101], [0.952, 7.21, 16.154], [2.098, 5.993, 15.626], [6.2, 9.595, 16.746], [7.014, 4.24, 15.126], [4.033, 0.346, 19.726], [5.734, -0.403, 19.87], [5.33, 1.488, 17.089], [4.172, 6.975, 17.998]]}, "run_times": ["melt and quench of 2 cells with the learned potential PET-MAD, 64 runs (166 atoms): 2,057 to 5,194 s each on 4 vCPUs (AMD EPYC, Intel Xeon).", "r²SCAN relaxation, 127 runs (166 atoms): 99 to 726 s each on 16 vCPUs (AMD EPYC, Intel Xeon).", "HSE06 single point, 4 runs (166 atoms): 439 to 823 s each on 16 vCPUs (AMD EPYC, Intel Xeon)."]}